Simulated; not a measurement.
{"material": "amorphous SiO₂/largely crystalline HfO₂ with an oxide layer of 75% Sn and 25% Sr", "family": "dipole layers between amorphous silica and largely crystalline hafnia", "design": {"dopant": "Sr", "codopant": "Sn", "share": 75}, "added_cations_1e14_per_cm2": {"Sn": 5.44, "Sr": 1.81}, "method": "Learned potentials made this structure. NEP89 quenched the two films, and PET-MAD relaxed them, and then, with every mass set to 25 u, melted the middle of the stack at 5000 K, held it at 3200 K for 4.5 ps, cooled it to 1400 K in 9 ps and then to 100 K, and relaxed it. r²SCAN at 500 eV (PAW, Γ point, dipole correction) then relaxed it for up to 12 steps, towards 0.12 eV/Å. Atoms tagged 0 stayed where the potentials put them, and those tagged 2 moved as one body. The undoped stacks' and crystalline oxides' values were calculated beforehand in the DFT code, with the same PAW files. A threshold shift is the vacuum step of a blank, which is the same stack with a layer of HfO₂, less this stack's.", "check_against_measurements": "This method missed its check: for six elements, differences between mean shifts were 0.32 V off, where 0.25 was allowed and predicting no change gives 0.44. That supports a large change's direction, and not its size. The other quantities are unchecked. No measured shift was compared for Sn. Measured with Sr alone, in other stacks: the most negative of five caps of unknown dose (Kirsch et al., Applied Physics Letters, 2008), whose shifts were 0.25 to 0.6 V in size (Sivasubramani et al., VLSI Symposium 2007).", "limits": "There is no silicon channel, gate metal or fixed charge, and the layer was put at the interface by hand. The potentials have no explicit long-range electrostatics. PET-MAD's energies favour large dipoles more than r²SCAN's do, so it probably exaggerates differences between layers. The slab's free faces can set its gap. The melt's height is fixed by an assumed volume for each oxide, which the added thickness mostly repeats.", "note": "This is one small glass. Its step scatters from glass to glass by 0.6 to 1.2 V, depending on the layer, so only the mean of many is a prediction. A state's shares are as the DFT code divides it among the atoms, and another division would give other shares.", "zero_of_the_shifts": "The blank only adds HfO₂ to HfO₂, which should shift nothing, yet its vacuum step lies 0.26 ± 0.05 V from that of the stack with no layer, for an unknown cause. So the zero of these shifts is unsure by about that much, and those from the blank were mostly more negative than the measured ones.", "threshold_shift_of_all_cells_V": {"mean": -0.288, "standard_error": 0.073, "cells": 123, "mean_from_the_stack_with_no_layer": -0.022}, "r2SCAN": {"vacuum_step_hafnia_less_silica_eV": -1.651, "slab_gap_eV": 3.317, "highest_filled_state_shares": {"O": 0.95, "Si": 0.02, "Hf": 0.01, "Sn": 0.0, "Sr": 0.01}, "lowest_empty_state_shares": {"O": 0.59, "Si": 0.0, "Hf": 0.09, "Sn": 0.3, "Sr": 0.02}, "threshold_shift_V": 0.767, "largest_force_left_eV_per_angstrom": 0.107, "dopants": {"Sn": {"effective_coordination_number": 5.21, "oxygen_bond_angstrom": 2.035, "share_of_its_oxygens_on_Si": 0.04, "share_of_its_oxygens_on_Hf": 0.83}, "Sr": {"effective_coordination_number": 4.85, "oxygen_bond_angstrom": 2.549, "share_of_its_oxygens_on_Si": 0.36, "share_of_its_oxygens_on_Hf": 0.55}}, "Si_O_Si_bridges": 46, "oxygens_on_one_Si": 4, "O_O_bonds": 0}, "structure_from_the_learned_potentials": {"cell_angstrom": [10.5, 10.5, 29.0], "elements": "O Si O O O O Si O O O Si O O Si O O Si Si Si O O Si O O O Si Si O Si O O O Si O O Si Si O O Si O Si O Si O O O O Si Si O O Si O O Si O O Si O O O O O O O Si O O O Si O O O Hf O O O O O Hf O O Hf O O Hf O O O Hf O O O Hf O O O Hf O Hf O O O O O O O O O O O Hf O O Hf Hf Hf O O Hf O O Hf Hf Hf Hf Hf Hf Hf O O O Hf Hf Hf O O O O O O Hf O O Sn O Sn O O O Sn O Sr O O O Sn O O Sr O Sn O Sn O", "tags": "0100100010110011011101001011001101001001100010000001001000010111011011111122122211121122122121122121112221121222221121222221212221111111211112121111111111111111111111", "positions_angstrom": [[7.891, 5.193, 6.222], [9.366, 1.762, 10.206], [6.822, 0.282, 7.951], [1.609, 0.13, 7.902], [1.507, 1.913, 10.207], [0.536, 1.276, 5.78], [8.693, 3.921, 6.886], [8.406, 7.182, 7.923], [3.454, 8.525, 12.03], [0.491, 7.145, 7.815], [8.934, 4.662, 9.99], [7.816, 1.762, 9.754], [2.058, 3.404, 5.272], [9.74, 7.282, 8.862], [9.769, 6.076, 9.98], [7.02, 9.009, 9.966], [4.563, 2.6, 8.16], [1.969, 8.268, 12.732], [3.737, 4.107, 10.666], [7.449, 4.99, 10.506], [5.439, 8.671, 7.655], [9.92, 9.327, 11.084], [3.94, 5.146, 5.133], [1.858, 6.798, 5.542], [3.031, 5.375, 9.885], [4.308, 0.776, 5.832], [6.096, 5.836, 10.747], [0.825, 8.956, 11.778], [6.03, 9.64, 8.805], [7.02, 7.79, 5.749], [6.509, 9.531, 12.693], [3.009, 0.324, 11.241], [7.302, 1.797, 8.218], [9.916, 8.731, 9.569], [4.41, 7.724, 5.387], [0.564, 7.515, 6.219], [7.138, 8.573, 11.561], [9.622, 7.086, 5.591], [4.414, 2.258, 5.083], [2.261, 1.737, 11.651], [9.673, 0.463, 11.166], [1.221, 1.483, 8.704], [6.127, 2.892, 8.258], [3.434, 6.524, 5.869], [5.053, 4.755, 11.38], [3.928, 3.719, 7.206], [5.436, 10.142, 5.474], [4.317, 1.161, 7.423], [8.194, 6.815, 6.342], [3.628, 3.622, 5.617], [8.135, 2.38, 6.934], [1.764, 6.776, 13.173], [0.884, 2.815, 6.201], [3.536, 6.479, 7.479], [10.088, 1.422, 8.794], [1.424, 10.497, 6.28], [8.848, 4.271, 8.446], [2.868, 0.084, 5.544], [5.616, 8.594, 6.038], [9.573, 3.331, 10.744], [0.703, 9.109, 5.961], [6.489, 7.084, 11.698], [2.973, 3.258, 11.826], [4.813, 10.072, 9.793], [10.112, 3.799, 6.112], [3.994, 2.864, 9.628], [3.73, 6.655, 9.088], [1.507, 2.741, 7.717], [5.333, 6.456, 9.437], [8.741, 8.559, 11.876], [3.589, 9.403, 10.64], [3.187, 8.135, 9.585], [8.563, 8.971, 18.847], [4.877, 5.695, 18.412], [10.115, 0.61, 22.388], [8.368, 9.993, 22.101], [10.11, 6.501, 20.338], [6.616, 9.671, 23.912], [8.366, 7.27, 21.909], [8.363, 2.02, 21.901], [6.32, 4.307, 17.701], [1.976, 9.264, 14.067], [10.106, 3.432, 19.655], [4.864, 8.524, 23.49], [3.381, 8.476, 19.632], [8.496, 1.058, 18.157], [1.364, 8.526, 23.493], [1.364, 4.747, 22.103], [6.499, 2.779, 16.19], [4.864, 9.994, 22.098], [8.364, 3.271, 23.487], [5.102, 0.439, 14.681], [8.365, 4.745, 22.101], [3.094, 3.343, 19.863], [1.318, 2.261, 19.667], [3.116, 1.979, 23.857], [3.119, 7.23, 23.866], [6.664, 0.036, 16.677], [6.615, 5.859, 22.392], [2.99, 0.799, 20.179], [3.6, 9.54, 15.134], [10.049, 0.87, 20.223], [4.862, 4.746, 22.102], [6.611, 7.231, 23.86], [6.614, 1.979, 23.855], [3.128, 6.008, 20.223], [7.933, 8.088, 15.17], [4.861, 7.271, 21.906], [6.691, 0.823, 20.213], [4.862, 2.02, 21.901], [10.111, 1.978, 23.86], [1.364, 9.995, 22.1], [3.114, 0.61, 22.386], [1.361, 7.273, 21.911], [1.228, 0.851, 18.17], [8.326, 2.408, 19.771], [8.366, 8.523, 23.492], [2.959, 4.785, 18.287], [3.113, 9.672, 23.913], [1.361, 2.022, 21.903], [4.863, 3.271, 23.487], [10.116, 9.67, 23.916], [10.112, 7.228, 23.869], [1.49, 7.216, 19.834], [10.114, 5.861, 22.395], [10.165, 4.489, 17.606], [1.363, 3.273, 23.489], [6.616, 0.608, 22.385], [3.113, 5.861, 22.394], [6.673, 9.872, 18.727], [10.296, 5.798, 15.97], [5.162, 8.278, 15.015], [4.539, 3.07, 17.731], [4.869, 6.926, 16.52], [5.003, 7.252, 19.796], [4.726, 2.108, 19.78], [6.614, 4.419, 23.915], [6.729, 5.981, 20.246], [6.539, 8.556, 20.255], [9.949, 2.866, 16.138], [8.776, 6.385, 17.998], [10.114, 4.418, 23.917], [2.842, 9.98, 18.372], [3.112, 4.419, 23.917], [6.418, 3.26, 19.626], [5.015, 1.409, 16.492], [1.04, 8.956, 19.024], [10.092, 10.202, 18.47], [3.317, 5.586, 16.374], [8.366, 0.638, 14.697], [3.232, 8.575, 16.853], [9.314, 7.507, 16.396], [10.179, 9.33, 16.612], [0.386, 0.599, 14.72], [3.148, 0.606, 16.395], [4.81, 0.484, 18.427], [1.456, 3.469, 17.846], [6.85, 9.692, 14.663], [1.436, 1.635, 12.99], [1.257, 5.913, 18.343], [1.729, 4.995, 14.533], [5.673, 8.154, 17.982], [8.27, 7.202, 19.827], [6.346, 5.655, 16.28], [8.255, 1.848, 16.263], [8.254, 3.71, 17.981]]}, "structure_after_r2SCAN": {"cell_angstrom": [10.5, 10.5, 29.0], "elements": "O Si O O O O Si O O O Si O O Si O O Si Si Si O O Si O O O Si Si O Si O O O Si O O Si Si O O Si O Si O Si O O O O Si Si O O Si O O Si O O Si O O O O O O O Si O O O Si O O O Hf O O O O O Hf O O Hf O O Hf O O O Hf O O O Hf O O O Hf O Hf O O O O O O O O O O O Hf O O Hf Hf Hf O O Hf O O Hf Hf Hf Hf Hf Hf Hf O O O Hf Hf Hf O O O O O O Hf O O Sn O Sn O O O Sn O Sr O O O Sn O O Sr O Sn O Sn O", "tags": "0100100010110011011101001011001101001001100010000001001000010111011011111122122211121122122121122121112221121222221121222221212221111111211112121111111111111111111111", "positions_angstrom": [[7.891, 5.193, 6.222], [9.364, 1.774, 10.207], [6.822, 0.282, 7.951], [1.609, 0.13, 7.902], [1.568, 1.8, 10.218], [0.536, 1.276, 5.78], [8.693, 3.921, 6.886], [8.406, 7.182, 7.923], [3.403, 8.52, 12.172], [0.491, 7.145, 7.815], [8.96, 4.652, 9.985], [7.82, 1.784, 9.754], [2.058, 3.404, 5.272], [9.74, 7.282, 8.862], [9.756, 6.092, 9.995], [7.066, 8.902, 9.826], [4.563, 2.6, 8.16], [1.788, 8.048, 12.511], [3.741, 4.092, 10.644], [7.462, 4.874, 10.503], [5.439, 8.671, 7.655], [9.905, 9.343, 10.97], [3.94, 5.146, 5.133], [1.858, 6.798, 5.542], [3.036, 5.345, 9.859], [4.308, 0.776, 5.832], [6.126, 5.744, 10.706], [0.87, 8.919, 11.487], [6.03, 9.64, 8.805], [7.02, 7.79, 5.749], [6.428, 9.48, 12.384], [3.118, 0.311, 11.37], [7.302, 1.797, 8.218], [9.841, 8.782, 9.455], [4.41, 7.724, 5.387], [0.564, 7.515, 6.219], [7.182, 8.48, 11.398], [9.622, 7.086, 5.591], [4.414, 2.258, 5.083], [2.3, 1.702, 11.67], [9.673, 0.464, 11.15], [1.221, 1.483, 8.704], [6.127, 2.892, 8.258], [3.434, 6.524, 5.869], [5.058, 4.71, 11.372], [3.928, 3.719, 7.206], [5.436, 10.142, 5.474], [4.317, 1.161, 7.423], [8.194, 6.815, 6.342], [3.628, 3.622, 5.617], [8.135, 2.38, 6.934], [1.616, 6.504, 12.66], [0.884, 2.815, 6.201], [3.536, 6.479, 7.479], [10.095, 1.451, 8.802], [1.424, 10.497, 6.28], [8.848, 4.271, 8.446], [2.868, 0.084, 5.544], [5.616, 8.594, 6.038], [9.628, 3.334, 10.747], [0.703, 9.109, 5.961], [6.564, 6.996, 11.616], [2.941, 3.27, 11.807], [4.858, 10.052, 9.854], [10.112, 3.799, 6.112], [3.998, 2.835, 9.635], [3.769, 6.618, 9.083], [1.507, 2.741, 7.717], [5.367, 6.344, 9.387], [8.769, 8.535, 11.788], [3.666, 9.378, 10.745], [3.294, 8.078, 9.716], [8.355, 8.631, 18.415], [4.669, 5.318, 17.888], [9.918, 0.218, 21.855], [8.171, 9.602, 21.568], [9.914, 6.094, 19.796], [6.418, 9.28, 23.38], [8.169, 6.879, 21.376], [8.166, 1.629, 21.369], [6.138, 3.972, 17.217], [1.63, 8.884, 13.915], [9.922, 3.058, 19.151], [4.667, 8.133, 22.957], [3.194, 8.08, 19.061], [8.361, 0.736, 17.626], [1.167, 8.134, 22.961], [1.167, 4.356, 21.571], [6.316, 2.431, 15.735], [4.667, 9.603, 21.566], [8.167, 2.88, 22.955], [4.952, 0.169, 14.22], [8.168, 4.354, 21.568], [2.903, 2.969, 19.34], [1.135, 1.893, 19.135], [2.919, 1.587, 23.324], [2.922, 6.839, 23.333], [6.439, -0.354, 16.248], [6.418, 5.468, 21.86], [2.777, 0.42, 19.641], [3.498, 9.194, 14.559], [9.863, 0.496, 19.708], [4.665, 4.355, 21.569], [6.414, 6.84, 23.328], [6.417, 1.588, 23.322], [2.928, 5.631, 19.701], [7.806, 7.757, 14.652], [4.664, 6.88, 21.373], [6.498, 0.439, 19.697], [4.665, 1.629, 21.368], [9.914, 1.586, 23.327], [1.167, 9.604, 21.568], [2.917, 0.218, 21.854], [1.164, 6.882, 21.378], [1.008, 0.486, 17.599], [8.15, 2.039, 19.256], [8.169, 8.132, 22.959], [2.772, 4.421, 17.72], [2.916, 9.28, 23.381], [1.164, 1.631, 21.371], [4.666, 2.88, 22.954], [9.919, 9.279, 23.384], [9.915, 6.837, 23.337], [1.304, 6.847, 19.307], [9.917, 5.47, 21.862], [10.002, 4.189, 17.092], [1.166, 2.882, 22.957], [6.419, 0.217, 21.853], [2.916, 5.47, 21.861], [6.448, 9.473, 18.249], [10.145, 5.455, 15.425], [5.072, 7.946, 14.54], [4.343, 2.721, 17.215], [4.702, 6.56, 15.979], [4.799, 6.859, 19.266], [4.524, 1.745, 19.264], [6.417, 4.028, 23.382], [6.558, 5.571, 19.679], [6.32, 8.155, 19.77], [9.812, 2.658, 15.627], [8.615, 6.061, 17.46], [9.917, 4.027, 23.384], [2.649, 9.599, 17.82], [2.915, 4.028, 23.384], [6.232, 2.865, 19.099], [4.82, 1.069, 16.01], [0.864, 8.622, 18.572], [9.889, 9.82, 17.991], [3.15, 5.189, 15.824], [8.312, 0.327, 14.383], [3.128, 8.241, 16.311], [9.186, 7.148, 15.843], [10.031, 8.931, 16.172], [0.436, 0.421, 14.7], [2.957, 0.249, 15.865], [4.598, 0.128, 17.924], [1.27, 3.107, 17.338], [6.758, 9.426, 14.336], [1.467, 1.685, 13.014], [1.086, 5.584, 17.784], [1.522, 4.54, 13.889], [5.51, 7.741, 17.484], [8.081, 6.82, 19.295], [6.196, 5.303, 15.791], [8.131, 1.661, 15.802], [8.086, 3.372, 17.457]]}, "run_times": ["melt and quench of 2 cells with the learned potential PET-MAD, 64 runs (166 atoms): 2,169 to 5,450 s each on 4 vCPUs (AMD EPYC, Intel Xeon).", "r²SCAN relaxation, 127 runs (166 atoms): 110 to 1,096 s each on 16 vCPUs (AMD EPYC, Intel Xeon).", "HSE06 single point, 4 runs (166 atoms): 696 to 1,161 s each on 16 vCPUs (Intel Xeon)."]}